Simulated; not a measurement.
{"material": "amorphous Al₀.₈Si₀.₂O₀.₉₇N₀.₄₂ on 4H-SiC", "family": "amorphous insulators on GaN and silicon carbide", "design": {"channel": "4H-SiC", "host": "Al", "guest": "Si", "share": 0.2, "nitrogen": 0.3}, "what": "one periodic stack of amorphous Al₀.₈Si₀.₂O₀.₉₇N₀.₄₂ and 4H-SiC(0001), with two interfaces", "formula": "Al40C120H24N24O56Si130", "method": "Quenched from the melt with the learned potential PET-MAD, and partly relaxed in r²SCAN with the channel's inner planes held. The barriers use this stack's line-up, HSE06 edges for the channel, and dielectric-dependent PBE0 edges for the vibrating glass. The channel is two mirrored halves, whose backs are capped with hydrogen and face each other across a gap.", "check_against_measurements": {"summary": "Barriers for holes were compared with 18 photoemission values from three groups, mostly of simple oxides on GaN. A change of insulator within one group's values was 0.63 eV off, against 1.03 eV for predicting no change, but among the metal oxides alone it was hardly better than predicting no change. Barriers for electrons failed the same check (1.6 eV off, no better than no change), and oxynitrides, the interface's own dipole and the other properties are unchecked.", "properties": {"barrier for holes": {"bar": "missed, with an error in a change of 0.63 eV, where 0.5 was allowed and predicting no change gives 1.03", "least_change_taken_as_resolved": "0.65 eV"}}, "failed": {"barrier for electrons": "an error in a change of 1.63 eV, against a bar of 0.50 and 1.60 for predicting no change"}}, "known_limit": "Against 12 measured cases on GaN and SiC, ten of this method's conduction edges were within about 0.8 eV, as often high as low. MgO's was about 3 eV too low, and that of an oxide of Al and Ti 1.5 eV too high. So a change in the barrier for electrons between insulators was no better than predicting none.", "caveats": ["By our own rule, a cell is partly crystallised if its cations' strongest Bragg peak is over half a perfect crystal's. Glassy ones have 0.15 to 0.4 of it, and some lie between.", "The hybrid's gaps of these glasses can miss those of real films by about 2 eV either way. Silica's is 9.9 eV against a measured 8.9 (Afanas'ev and Stesmans, 2000), and MgO's barriers on GaN are 2.3 eV for holes and 0.1 for electrons, against a measured 1.2 and 2.8 (Supardan and colleagues, 2019)."], "against_photoemission": "This very pair wasn't compared. In the check's Al₂O₃ on 4H-SiC, the insulator's conduction edge over the channel's valence edge is 0.82 eV below one group's measured value, and the barrier for holes is 0.71 eV above one group's measured value. Nitrogen moves the valence edge, and this design may miss by another amount.", "quench_ps": 13.8, "partly_crystallised": false, "strongest_bragg_peak_of_the_cations": 0.278, "barriers_ev": {"electrons": 0.283, "holes": 2.489}, "r2scan_gap_at_one_k_point_ev": 2.489, "largest_force_left_ev_angstrom": 0.154, "structure_from_learned_potential": {"lattice_angstrom": [[9.228, 5.328, 0.0], [-9.228, 5.328, 0.0], [0.0, 0.0, 44.913]], "sites_fractional": [["Si", 0.0004, 0.4993, 0.6099], ["Si", 0.1661, 0.8323, 0.6098], ["Si", 0.0009, 0.0033, 0.611], ["Si", 0.1635, 0.3368, 0.607], ["Si", 0.3354, 0.6742, 0.611], ["Si", 0.3284, 0.1708, 0.6126], ["Si", 0.502, 0.5038, 0.611], ["Si", 0.6642, 0.8391, 0.6094], ["Si", 0.4995, 0.0098, 0.6108], ["Si", 0.6689, 0.3396, 0.6104], ["Si", 0.8366, 0.6716, 0.6105], ["Si", 0.8318, 0.1671, 0.6104], ["C", 0.1672, 0.6678, 0.5957], ["C", 0.3309, 0.0037, 0.5974], ["C", 0.1663, 0.1697, 0.5956], ["C", 0.3354, 0.5057, 0.5971], ["C", 0.4986, 0.8411, 0.5961], ["C", 0.4993, 0.3345, 0.5972], ["C", 0.6682, 0.6715, 0.5967], ["C", 0.834, 0.0036, 0.5963], ["C", 0.6682, 0.1719, 0.597], ["C", 0.8338, 0.504, 0.5962], ["C", 0.0016, 0.8365, 0.5966], ["C", 0.995, 0.3323, 0.595], ["Si", 0.1669, 0.6669, 0.5541], ["Si", 0.3327, 0.0005, 0.5547], ["Si", 0.1668, 0.1666, 0.5541], ["Si", 0.3343, 0.5015, 0.5544], ["Si", 0.4993, 0.8349, 0.5543], ["Si", 0.4996, 0.3332, 0.5547], ["Si", 0.6671, 0.6673, 0.5545], ["Si", 0.8338, 0.001, 0.5542], ["Si", 0.6671, 0.1676, 0.5543], ["Si", 0.8331, 0.5008, 0.5542], ["Si", 0.0001, 0.8337, 0.5543], ["Si", 0.9983, 0.3326, 0.5535], ["C", 0.1667, 0.5, 0.5402], ["C", 0.3333, 0.8333, 0.5402], ["C", 0.1667, 1.0, 0.5402], ["C", 0.3333, 0.3333, 0.5402], ["C", 0.5, 0.6667, 0.5402], ["C", 0.5, 0.1667, 0.5402], ["C", 0.6667, 0.5, 0.5402], ["C", 0.8333, 0.8333, 0.5402], ["C", 0.6667, 1.0, 0.5402], ["C", 0.8333, 0.3333, 0.5402], ["C", 0.0, 0.6667, 0.5402], ["C", 0.0, 0.1667, 0.5402], ["Si", 0.1667, 0.5, 0.498], ["Si", 0.3333, 0.8333, 0.498], ["Si", 0.1667, 1.0, 0.498], ["Si", 0.3333, 0.3333, 0.498], ["Si", 0.5, 0.6667, 0.498], ["Si", 0.5, 0.1667, 0.498], ["Si", 0.6667, 0.5, 0.498], ["Si", 0.8333, 0.8333, 0.498], ["Si", 0.6667, 1.0, 0.498], ["Si", 0.8333, 0.3333, 0.498], ["Si", 0.0, 0.6667, 0.498], ["Si", 0.0, 0.1667, 0.498], ["C", 0.1667, 0.6667, 0.484], ["C", 0.3333, 0.0, 0.484], ["C", 0.1667, 0.1667, 0.484], ["C", 0.3333, 0.5, 0.484], ["C", 0.5, 0.8333, 0.484], ["C", 0.5, 0.3333, 0.484], ["C", 0.6667, 0.6667, 0.484], ["C", 0.8333, 0.0, 0.484], ["C", 0.6667, 0.1667, 0.484], ["C", 0.8333, 0.5, 0.484], ["C", 0.0, 0.8333, 0.484], ["C", 0.0, 0.3333, 0.484], ["Si", 0.1667, 0.6667, 0.442], ["Si", 0.3333, 0.0, 0.442], ["Si", 0.1667, 0.1667, 0.442], ["Si", 0.3333, 0.5, 0.442], ["Si", 0.5, 0.8333, 0.442], ["Si", 0.5, 0.3333, 0.442], ["Si", 0.6667, 0.6667, 0.442], ["Si", 0.8333, 0.0, 0.442], ["Si", 0.6667, 0.1667, 0.442], ["Si", 0.8333, 0.5, 0.442], ["Si", 0.0, 0.8333, 0.442], ["Si", 0.0, 0.3333, 0.442], ["C", 1.0, 0.5, 0.4281], ["C", 0.1667, 0.8333, 0.4281], ["C", 0.0, 0.0, 0.4281], ["C", 0.1667, 0.3333, 0.4281], ["C", 0.3333, 0.6667, 0.4281], ["C", 0.3333, 0.1667, 0.4281], ["C", 0.5, 0.5, 0.4281], ["C", 0.6667, 0.8333, 0.4281], ["C", 0.5, 1.0, 0.4281], ["C", 0.6667, 0.3333, 0.4281], ["C", 0.8333, 0.6667, 0.4281], ["C", 0.8333, 0.1667, 0.4281], ["Si", 1.0, 0.5, 0.3859], ["Si", 0.1667, 0.8333, 0.3859], ["Si", 0.0, 0.0, 0.3859], ["Si", 0.1667, 0.3333, 0.3859], ["Si", 0.3333, 0.6667, 0.3859], ["Si", 0.3333, 0.1667, 0.3859], ["Si", 0.5, 0.5, 0.3859], ["Si", 0.6667, 0.8333, 0.3859], ["Si", 0.5, 1.0, 0.3859], ["Si", 0.6667, 0.3333, 0.3859], ["Si", 0.8333, 0.6667, 0.3859], ["Si", 0.8333, 0.1667, 0.3859], ["C", 0.1667, 0.6667, 0.3719], ["C", 0.3333, 0.0, 0.3719], ["C", 0.1667, 0.1667, 0.3719], ["C", 0.3333, 0.5, 0.3719], ["C", 0.5, 0.8333, 0.3719], ["C", 0.5, 0.3333, 0.3719], ["C", 0.6667, 0.6667, 0.3719], ["C", 0.8333, 0.0, 0.3719], ["C", 0.6667, 0.1667, 0.3719], ["C", 0.8333, 0.5, 0.3719], ["C", 0.0, 0.8333, 0.3719], ["C", 0.0, 0.3333, 0.3719], ["H", 0.1667, 0.6667, 0.348], ["H", 0.3333, 0.0, 0.348], ["H", 0.1667, 0.1667, 0.348], ["H", 0.3333, 0.5, 0.348], ["H", 0.5, 0.8333, 0.348], ["H", 0.5, 0.3333, 0.348], ["H", 0.6667, 0.6667, 0.348], ["H", 0.8333, 0.0, 0.348], ["H", 0.6667, 0.1667, 0.348], ["H", 0.8333, 0.5, 0.348], ["H", 0.0, 0.8333, 0.348], ["H", 0.0, 0.3333, 0.348], ["Si", 0.0045, 0.5021, 0.9979], ["Si", 0.1685, 0.8342, 1.0], ["Si", 0.9982, 0.9955, 0.0001], ["Si", 0.1689, 0.3295, 0.9977], ["Si", 0.3347, 0.6721, 0.9974], ["Si", 0.3281, 0.1606, 0.9997], ["Si", 0.5015, 0.5018, 0.9998], ["Si", 0.6655, 0.8341, 0.0004], ["Si", 0.5006, 0.9978, 0.0015], ["Si", 0.6624, 0.3378, 0.9997], ["Si", 0.8366, 0.6662, 0.9986], ["Si", 0.8386, 0.1667, 0.0012], ["C", 0.1683, 0.6673, 0.0132], ["C", 0.335, 0.9989, 0.0148], ["C", 0.164, 0.1647, 0.0139], ["C", 0.3331, 0.5021, 0.0115], ["C", 0.4997, 0.8316, 0.0145], ["C", 0.4961, 0.3326, 0.0142], ["C", 0.6682, 0.6681, 0.0134], ["C", 0.8327, 0.9985, 0.0146], ["C", 0.6688, 0.1695, 0.0123], ["C", 0.8344, 0.4981, 0.0133], ["C", 0.0019, 0.833, 0.0141], ["C", 0.0044, 0.335, 0.013], ["Si", 0.1669, 0.6666, 0.0555], ["Si", 0.3332, 0.9997, 0.0563], ["Si", 0.1661, 0.1665, 0.0558], ["Si", 0.3329, 0.5004, 0.055], ["Si", 0.4993, 0.8322, 0.0562], ["Si", 0.4993, 0.3334, 0.056], ["Si", 0.6671, 0.6669, 0.0557], ["Si", 0.8334, 0.9995, 0.0564], ["Si", 0.6672, 0.1678, 0.0557], ["Si", 0.8338, 0.4998, 0.0555], ["Si", 0.0005, 0.8333, 0.0559], ["Si", 0.0013, 0.3341, 0.0556], ["C", 0.1667, 0.5, 0.07], ["C", 0.3333, 0.8333, 0.07], ["C", 0.1667, 1.0, 0.07], ["C", 0.3333, 0.3333, 0.07], ["C", 0.5, 0.6667, 0.07], ["C", 0.5, 0.1667, 0.07], ["C", 0.6667, 0.5, 0.07], ["C", 0.8333, 0.8333, 0.07], ["C", 0.6667, 1.0, 0.07], ["C", 0.8333, 0.3333, 0.07], ["C", 0.0, 0.6667, 0.07], ["C", 0.0, 0.1667, 0.07], ["Si", 0.1667, 0.5, 0.1121], ["Si", 0.3333, 0.8333, 0.1121], ["Si", 0.1667, 1.0, 0.1121], ["Si", 0.3333, 0.3333, 0.1121], ["Si", 0.5, 0.6667, 0.1121], ["Si", 0.5, 0.1667, 0.1121], ["Si", 0.6667, 0.5, 0.1121], ["Si", 0.8333, 0.8333, 0.1121], ["Si", 0.6667, 1.0, 0.1121], ["Si", 0.8333, 0.3333, 0.1121], ["Si", 0.0, 0.6667, 0.1121], ["Si", 0.0, 0.1667, 0.1121], ["C", 0.1667, 0.6667, 0.1262], ["C", 0.3333, 0.0, 0.1262], ["C", 0.1667, 0.1667, 0.1262], ["C", 0.3333, 0.5, 0.1262], ["C", 0.5, 0.8333, 0.1262], ["C", 0.5, 0.3333, 0.1262], ["C", 0.6667, 0.6667, 0.1262], ["C", 0.8333, 0.0, 0.1262], ["C", 0.6667, 0.1667, 0.1262], ["C", 0.8333, 0.5, 0.1262], ["C", 0.0, 0.8333, 0.1262], ["C", 0.0, 0.3333, 0.1262], ["Si", 0.1667, 0.6667, 0.1682], ["Si", 0.3333, 0.0, 0.1682], ["Si", 0.1667, 0.1667, 0.1682], ["Si", 0.3333, 0.5, 0.1682], ["Si", 0.5, 0.8333, 0.1682], ["Si", 0.5, 0.3333, 0.1682], ["Si", 0.6667, 0.6667, 0.1682], ["Si", 0.8333, 0.0, 0.1682], ["Si", 0.6667, 0.1667, 0.1682], ["Si", 0.8333, 0.5, 0.1682], ["Si", 0.0, 0.8333, 0.1682], ["Si", 0.0, 0.3333, 0.1682], ["C", 1.0, 0.5, 0.1821], ["C", 0.1667, 0.8333, 0.1821], ["C", 0.0, 0.0, 0.1821], ["C", 0.1667, 0.3333, 0.1821], ["C", 0.3333, 0.6667, 0.1821], ["C", 0.3333, 0.1667, 0.1821], ["C", 0.5, 0.5, 0.1821], ["C", 0.6667, 0.8333, 0.1821], ["C", 0.5, 1.0, 0.1821], ["C", 0.6667, 0.3333, 0.1821], ["C", 0.8333, 0.6667, 0.1821], ["C", 0.8333, 0.1667, 0.1821], ["Si", 1.0, 0.5, 0.2242], ["Si", 0.1667, 0.8333, 0.2242], ["Si", 0.0, 0.0, 0.2242], ["Si", 0.1667, 0.3333, 0.2242], ["Si", 0.3333, 0.6667, 0.2242], ["Si", 0.3333, 0.1667, 0.2242], ["Si", 0.5, 0.5, 0.2242], ["Si", 0.6667, 0.8333, 0.2242], ["Si", 0.5, 1.0, 0.2242], ["Si", 0.6667, 0.3333, 0.2242], ["Si", 0.8333, 0.6667, 0.2242], ["Si", 0.8333, 0.1667, 0.2242], ["C", 0.1667, 0.6667, 0.2383], ["C", 0.3333, 0.0, 0.2383], ["C", 0.1667, 0.1667, 0.2383], ["C", 0.3333, 0.5, 0.2383], ["C", 0.5, 0.8333, 0.2383], ["C", 0.5, 0.3333, 0.2383], ["C", 0.6667, 0.6667, 0.2383], ["C", 0.8333, 0.0, 0.2383], ["C", 0.6667, 0.1667, 0.2383], ["C", 0.8333, 0.5, 0.2383], ["C", 0.0, 0.8333, 0.2383], ["C", 0.0, 0.3333, 0.2383], ["H", 0.1667, 0.6667, 0.2621], ["H", 0.3333, 0.0, 0.2621], ["H", 0.1667, 0.1667, 0.2621], ["H", 0.3333, 0.5, 0.2621], ["H", 0.5, 0.8333, 0.2621], ["H", 0.5, 0.3333, 0.2621], ["H", 0.6667, 0.6667, 0.2621], ["H", 0.8333, 0.0, 0.2621], ["H", 0.6667, 0.1667, 0.2621], ["H", 0.8333, 0.5, 0.2621], ["H", 0.0, 0.8333, 0.2621], ["H", 0.0, 0.3333, 0.2621], ["O", 0.7804, 0.5915, 0.7958], ["Al", 0.0058, 0.6445, 0.6654], ["Al", 0.8287, 0.9427, 0.7333], ["O", 0.3463, 0.6949, 0.6471], ["Al", 0.0057, 0.3404, 0.6675], ["Al", 0.0139, 0.6325, 0.8764], ["O", 0.5232, 0.7471, 0.9063], ["N", 0.0602, 0.3926, 0.749], ["O", 0.8784, 0.5469, 0.7417], ["Al", 0.9645, 0.3215, 0.9423], ["Al", 0.685, 0.5517, 0.8783], ["O", 0.1332, 0.6594, 0.6947], ["O", 0.661, 0.8561, 0.9634], ["O", 0.5043, 0.0461, 0.6473], ["O", 0.16, 0.7729, 0.8566], ["N", 0.8646, 0.9027, 0.9129], ["O", 0.9849, 0.7732, 0.7009], ["Si", 0.5078, 0.0423, 0.7183], ["O", 0.3286, 0.8712, 0.9187], ["Al", 0.1262, 0.4286, 0.8905], ["Al", 0.2427, 0.2236, 0.9372], ["O", 0.8099, 0.3255, 0.9243], ["Al", 0.2071, 0.0442, 0.8394], ["Al", 0.1504, 0.1828, 0.6631], ["O", 0.6914, 0.5027, 0.9156], ["N", 0.4905, 0.0104, 0.7568], ["N", 0.0014, 0.4894, 0.6472], ["Si", 0.6756, 0.1758, 0.9081], ["Si", 0.4305, 0.6545, 0.8069], ["N", 0.2548, 0.2453, 0.8406], ["Al", 0.9039, 0.3944, 0.7301], ["N", 0.9382, 0.469, 0.795], ["O", 0.0355, 0.4771, 0.8621], ["N", 0.2437, 0.6229, 0.8054], ["Al", 0.9994, 0.0344, 0.887], ["N", 0.5922, 0.4006, 0.7615], ["Al", 0.8653, 0.5257, 0.9385], ["O", 0.2203, 0.609, 0.9035], ["O", 0.4937, 0.9851, 0.9649], ["O", 0.0191, 0.274, 0.9094], ["Al", 0.2996, 0.9247, 0.7705], ["O", 0.8222, 0.1662, 0.6501], ["Si", 0.7267, 0.7029, 0.7852], ["Si", 0.7749, 0.4572, 0.7744], ["Al", 0.0619, 0.4742, 0.8241], ["O", 0.5082, 0.1404, 0.9195], ["O", 0.5062, 0.5017, 0.9629], ["Al", 0.7045, 0.8758, 0.8909], ["O", 0.521, 0.5064, 0.6468], ["O", 0.0919, 0.2612, 0.6929], ["N", 0.5372, 0.2069, 0.7016], ["O", 0.2751, 0.9374, 0.8094], ["O", 0.0095, 0.0965, 0.7425], ["O", 0.1783, 0.9575, 0.749], ["N", 0.8471, 0.6693, 0.6501], ["Al", 0.2881, 0.7928, 0.828], ["Al", 0.1217, 0.569, 0.7707], ["O", 0.1592, 0.1154, 0.9066], ["Al", 0.8695, 0.0196, 0.8195], ["O", 0.4065, 0.8211, 0.8596], ["O", 0.5085, 0.8412, 0.8014], ["O", 0.7695, 0.2924, 0.7578], ["O", 0.6496, 0.2355, 0.8763], ["Al", 0.0393, 0.9771, 0.7656], ["Al", 0.9444, 0.8115, 0.9365], ["O", 0.0342, 0.9308, 0.8573], ["N", 0.0085, 0.6837, 0.9147], ["O", 0.1649, 0.3129, 0.9606], ["Al", 0.825, 0.6691, 0.7245], ["Si", 0.374, 0.4135, 0.855], ["N", 0.0181, 0.5035, 0.9591], ["Si", 0.6087, 0.9717, 0.7766], ["O", 0.8505, 0.014, 0.859], ["Al", 0.5126, 0.8523, 0.9386], ["O", 0.2966, 0.442, 0.8841], ["Al", 0.285, 0.7747, 0.6716], ["N", 0.3112, 0.1711, 0.6511], ["Al", 0.3953, 0.0909, 0.6722], ["Al", 0.5276, 0.3563, 0.722], ["O", 0.1401, 0.3237, 0.643], ["Al", 0.8209, 0.9957, 0.9432], ["Al", 0.3141, 0.8935, 0.8808], ["O", 0.6753, 0.5243, 0.7028], ["O", 0.6988, 0.7208, 0.8696], ["Al", 0.3874, 0.6566, 0.8795], ["N", 0.003, 0.0088, 0.6489], ["O", 0.6566, 0.8536, 0.6448], ["O", 0.6474, 0.3577, 0.9628], ["O", 0.6748, 0.3503, 0.6487], ["N", 0.0577, 0.0615, 0.8026], ["N", 0.6849, 0.0206, 0.9148], ["N", 0.3423, 0.9282, 0.699], ["Al", 0.6703, 0.5149, 0.6635], ["O", 0.9718, 0.9757, 0.9636], ["O", 0.2926, 0.354, 0.7867], ["Al", 0.4809, 0.2268, 0.8865], ["O", 0.4263, 0.3244, 0.9187], ["O", 0.0439, 0.299, 0.8124], ["O", 0.7876, 0.8219, 0.8138], ["O", 0.1819, 0.8389, 0.963], ["O", 0.3417, 0.0629, 0.8672], ["O", 0.6801, 0.9283, 0.7508], ["Al", 0.8591, 0.7819, 0.8483], ["Al", 0.1733, 0.6894, 0.9368], ["N", 0.3128, 0.1398, 0.9628], ["N", 0.8468, 0.7995, 0.7559], ["Si", 0.5624, 0.419, 0.9412], ["O", 0.1987, 0.7415, 0.7538], ["N", 0.4237, 0.5822, 0.841], ["O", 0.7708, 0.0905, 0.7963], ["N", 0.3601, 0.3674, 0.7321], ["O", 0.5182, 0.3996, 0.865], ["O", 0.8652, 0.3322, 0.6941], ["O", 0.6431, 0.0452, 0.6971], ["Si", 0.1674, 0.2437, 0.8093], ["Al", 0.6929, 0.2226, 0.6753], ["O", 0.1623, 0.8103, 0.6473], ["Al", 0.3638, 0.0167, 0.9456], ["Al", 0.1537, 0.2945, 0.7309], ["Al", 0.7308, 0.9711, 0.6739], ["O", 0.3442, 0.7005, 0.9604], ["O", 0.8537, 0.6146, 0.8588], ["Si", 0.4471, 0.4338, 0.7663], ["Al", 0.1594, 0.8096, 0.7199], ["Al", 0.9097, 0.8486, 0.6716], ["N", 0.5329, 0.6141, 0.7816], ["Al", 0.9059, 0.2841, 0.7817], ["N", 0.798, 0.8802, 0.6966], ["N", 0.8443, 0.661, 0.9618], ["O", 0.8603, 0.1605, 0.9643]]}, "structure_after_r2scan": {"lattice_angstrom": [[9.228, 5.328, 0.0], [-9.228, 5.328, 0.0], [0.0, 0.0, 44.913]], "sites_fractional": [["Si", 0.9997, 0.4972, 0.6101], ["Si", 0.1658, 0.83, 0.6099], ["Si", 0.9996, 0.001, 0.6111], ["Si", 0.1632, 0.3351, 0.6071], ["Si", 0.3351, 0.6721, 0.6109], ["Si", 0.3279, 0.1687, 0.6128], ["Si", 0.5016, 0.5022, 0.611], ["Si", 0.6633, 0.8368, 0.6093], ["Si", 0.5001, 0.0084, 0.6108], ["Si", 0.6678, 0.3373, 0.6102], ["Si", 0.8357, 0.6694, 0.6104], ["Si", 0.831, 0.1649, 0.6101], ["C", 0.1665, 0.666, 0.5958], ["C", 0.3308, 0.0017, 0.5977], ["C", 0.1657, 0.1681, 0.5959], ["C", 0.3347, 0.5037, 0.5972], ["C", 0.4984, 0.8395, 0.5962], ["C", 0.4984, 0.3327, 0.5972], ["C", 0.6675, 0.6699, 0.5967], ["C", 0.8332, 0.0013, 0.5962], ["C", 0.6679, 0.1704, 0.5969], ["C", 0.8332, 0.502, 0.5962], ["C", 0.0014, 0.8348, 0.5967], ["C", 0.9951, 0.3309, 0.595], ["Si", 0.1668, 0.6665, 0.5541], ["Si", 0.3326, 0.0001, 0.5547], ["Si", 0.1667, 0.1663, 0.5541], ["Si", 0.3342, 0.5012, 0.5544], ["Si", 0.4991, 0.8346, 0.5542], ["Si", 0.4994, 0.3328, 0.5547], ["Si", 0.6671, 0.6671, 0.5544], ["Si", 0.8338, 0.0007, 0.5542], ["Si", 0.6671, 0.1673, 0.5542], ["Si", 0.8331, 0.5005, 0.5542], ["Si", 0.0001, 0.8334, 0.5544], ["Si", 0.9983, 0.3323, 0.5535], ["C", 0.1667, 0.5, 0.5402], ["C", 0.3333, 0.8333, 0.5402], ["C", 0.1667, 1.0, 0.5402], ["C", 0.3333, 0.3333, 0.5402], ["C", 0.5, 0.6667, 0.5402], ["C", 0.5, 0.1667, 0.5402], ["C", 0.6667, 0.5, 0.5402], ["C", 0.8333, 0.8333, 0.5402], ["C", 0.6667, 1.0, 0.5402], ["C", 0.8333, 0.3333, 0.5402], ["C", 0.0, 0.6667, 0.5402], ["C", 0.0, 0.1667, 0.5402], ["Si", 0.1667, 0.5, 0.498], ["Si", 0.3333, 0.8333, 0.498], ["Si", 0.1667, 1.0, 0.498], ["Si", 0.3333, 0.3333, 0.498], ["Si", 0.5, 0.6667, 0.498], ["Si", 0.5, 0.1667, 0.498], ["Si", 0.6667, 0.5, 0.498], ["Si", 0.8333, 0.8333, 0.498], ["Si", 0.6667, 1.0, 0.498], ["Si", 0.8333, 0.3333, 0.498], ["Si", 0.0, 0.6667, 0.498], ["Si", 0.0, 0.1667, 0.498], ["C", 0.1667, 0.6667, 0.484], ["C", 0.3333, 0.0, 0.484], ["C", 0.1667, 0.1667, 0.484], ["C", 0.3333, 0.5, 0.484], ["C", 0.5, 0.8333, 0.484], ["C", 0.5, 0.3333, 0.484], ["C", 0.6667, 0.6667, 0.484], ["C", 0.8333, 0.0, 0.484], ["C", 0.6667, 0.1667, 0.484], ["C", 0.8333, 0.5, 0.484], ["C", 0.0, 0.8333, 0.484], ["C", 0.0, 0.3333, 0.484], ["Si", 0.1667, 0.6667, 0.442], ["Si", 0.3333, 0.0, 0.442], ["Si", 0.1667, 0.1667, 0.442], ["Si", 0.3333, 0.5, 0.442], ["Si", 0.5, 0.8333, 0.442], ["Si", 0.5, 0.3333, 0.442], ["Si", 0.6667, 0.6667, 0.442], ["Si", 0.8333, 0.0, 0.442], ["Si", 0.6667, 0.1667, 0.442], ["Si", 0.8333, 0.5, 0.442], ["Si", 0.0, 0.8333, 0.442], ["Si", 0.0, 0.3333, 0.442], ["C", 1.0, 0.5, 0.4281], ["C", 0.1667, 0.8333, 0.4281], ["C", 0.0, 0.0, 0.4281], ["C", 0.1667, 0.3333, 0.4281], ["C", 0.3333, 0.6667, 0.4281], ["C", 0.3333, 0.1667, 0.4281], ["C", 0.5, 0.5, 0.4281], ["C", 0.6667, 0.8333, 0.4281], ["C", 0.5, 1.0, 0.4281], ["C", 0.6667, 0.3333, 0.4281], ["C", 0.8333, 0.6667, 0.4281], ["C", 0.8333, 0.1667, 0.4281], ["Si", 1.0, 0.5, 0.3859], ["Si", 0.1667, 0.8333, 0.3859], ["Si", 0.0, 0.0, 0.3859], ["Si", 0.1667, 0.3333, 0.3859], ["Si", 0.3333, 0.6667, 0.3859], ["Si", 0.3333, 0.1667, 0.3859], ["Si", 0.5, 0.5, 0.3859], ["Si", 0.6667, 0.8333, 0.3859], ["Si", 0.5, 1.0, 0.3859], ["Si", 0.6667, 0.3333, 0.3859], ["Si", 0.8333, 0.6667, 0.3859], ["Si", 0.8333, 0.1667, 0.3859], ["C", 0.1667, 0.6667, 0.3719], ["C", 0.3333, 0.0, 0.3719], ["C", 0.1667, 0.1667, 0.3719], ["C", 0.3333, 0.5, 0.3719], ["C", 0.5, 0.8333, 0.3719], ["C", 0.5, 0.3333, 0.3719], ["C", 0.6667, 0.6667, 0.3719], ["C", 0.8333, 0.0, 0.3719], ["C", 0.6667, 0.1667, 0.3719], ["C", 0.8333, 0.5, 0.3719], ["C", 0.0, 0.8333, 0.3719], ["C", 0.0, 0.3333, 0.3719], ["H", 0.1667, 0.6667, 0.348], ["H", 0.3333, 0.0, 0.348], ["H", 0.1667, 0.1667, 0.348], ["H", 0.3333, 0.5, 0.348], ["H", 0.5, 0.8333, 0.348], ["H", 0.5, 0.3333, 0.348], ["H", 0.6667, 0.6667, 0.348], ["H", 0.8333, 0.0, 0.348], ["H", 0.6667, 0.1667, 0.348], ["H", 0.8333, 0.5, 0.348], ["H", 0.0, 0.8333, 0.348], ["H", 0.0, 0.3333, 0.348], ["Si", 0.0042, 0.5001, 0.9983], ["Si", 0.1686, 0.833, 0.0002], ["Si", 0.9973, 0.9936, 0.0004], ["Si", 0.1684, 0.3277, 0.998], ["Si", 0.3345, 0.67, 0.9979], ["Si", 0.3284, 0.1595, 0.9998], ["Si", 0.5016, 0.5, 0.0], ["Si", 0.665, 0.8326, 0.0007], ["Si", 0.5006, 0.9964, 0.0018], ["Si", 0.6627, 0.336, 0.0003], ["Si", 0.8363, 0.6645, 0.9988], ["Si", 0.8377, 0.1645, 0.0014], ["C", 0.168, 0.6659, 0.0133], ["C", 0.3351, 0.9979, 0.0149], ["C", 0.1639, 0.1631, 0.0139], ["C", 0.3331, 0.5002, 0.0115], ["C", 0.4995, 0.8303, 0.0146], ["C", 0.4961, 0.3312, 0.0143], ["C", 0.668, 0.6668, 0.0133], ["C", 0.8323, 0.997, 0.0148], ["C", 0.6687, 0.1681, 0.0125], ["C", 0.8344, 0.4968, 0.0135], ["C", 0.0019, 0.8316, 0.0142], ["C", 0.0038, 0.3331, 0.0131], ["Si", 0.1669, 0.6664, 0.0556], ["Si", 0.3332, 0.9995, 0.0563], ["Si", 0.166, 0.1661, 0.0558], ["Si", 0.3329, 0.5001, 0.055], ["Si", 0.4992, 0.8319, 0.0563], ["Si", 0.4991, 0.333, 0.056], ["Si", 0.667, 0.6668, 0.0556], ["Si", 0.8332, 0.9992, 0.0564], ["Si", 0.6672, 0.1675, 0.0558], ["Si", 0.8338, 0.4995, 0.0555], ["Si", 0.0005, 0.833, 0.0559], ["Si", 0.0012, 0.3337, 0.0556], ["C", 0.1667, 0.5, 0.07], ["C", 0.3333, 0.8333, 0.07], ["C", 0.1667, 1.0, 0.07], ["C", 0.3333, 0.3333, 0.07], ["C", 0.5, 0.6667, 0.07], ["C", 0.5, 0.1667, 0.07], ["C", 0.6667, 0.5, 0.07], ["C", 0.8333, 0.8333, 0.07], ["C", 0.6667, 1.0, 0.07], ["C", 0.8333, 0.3333, 0.07], ["C", 0.0, 0.6667, 0.07], ["C", 0.0, 0.1667, 0.07], ["Si", 0.1667, 0.5, 0.1121], ["Si", 0.3333, 0.8333, 0.1121], ["Si", 0.1667, 1.0, 0.1121], ["Si", 0.3333, 0.3333, 0.1121], ["Si", 0.5, 0.6667, 0.1121], ["Si", 0.5, 0.1667, 0.1121], ["Si", 0.6667, 0.5, 0.1121], ["Si", 0.8333, 0.8333, 0.1121], ["Si", 0.6667, 1.0, 0.1121], ["Si", 0.8333, 0.3333, 0.1121], ["Si", 0.0, 0.6667, 0.1121], ["Si", 0.0, 0.1667, 0.1121], ["C", 0.1667, 0.6667, 0.1262], ["C", 0.3333, 0.0, 0.1262], ["C", 0.1667, 0.1667, 0.1262], ["C", 0.3333, 0.5, 0.1262], ["C", 0.5, 0.8333, 0.1262], ["C", 0.5, 0.3333, 0.1262], ["C", 0.6667, 0.6667, 0.1262], ["C", 0.8333, 0.0, 0.1262], ["C", 0.6667, 0.1667, 0.1262], ["C", 0.8333, 0.5, 0.1262], ["C", 0.0, 0.8333, 0.1262], ["C", 0.0, 0.3333, 0.1262], ["Si", 0.1667, 0.6667, 0.1682], ["Si", 0.3333, 0.0, 0.1682], ["Si", 0.1667, 0.1667, 0.1682], ["Si", 0.3333, 0.5, 0.1682], ["Si", 0.5, 0.8333, 0.1682], ["Si", 0.5, 0.3333, 0.1682], ["Si", 0.6667, 0.6667, 0.1682], ["Si", 0.8333, 0.0, 0.1682], ["Si", 0.6667, 0.1667, 0.1682], ["Si", 0.8333, 0.5, 0.1682], ["Si", 0.0, 0.8333, 0.1682], ["Si", 0.0, 0.3333, 0.1682], ["C", 1.0, 0.5, 0.1821], ["C", 0.1667, 0.8333, 0.1821], ["C", 0.0, 0.0, 0.1821], ["C", 0.1667, 0.3333, 0.1821], ["C", 0.3333, 0.6667, 0.1821], ["C", 0.3333, 0.1667, 0.1821], ["C", 0.5, 0.5, 0.1821], ["C", 0.6667, 0.8333, 0.1821], ["C", 0.5, 1.0, 0.1821], ["C", 0.6667, 0.3333, 0.1821], ["C", 0.8333, 0.6667, 0.1821], ["C", 0.8333, 0.1667, 0.1821], ["Si", 1.0, 0.5, 0.2242], ["Si", 0.1667, 0.8333, 0.2242], ["Si", 0.0, 0.0, 0.2242], ["Si", 0.1667, 0.3333, 0.2242], ["Si", 0.3333, 0.6667, 0.2242], ["Si", 0.3333, 0.1667, 0.2242], ["Si", 0.5, 0.5, 0.2242], ["Si", 0.6667, 0.8333, 0.2242], ["Si", 0.5, 1.0, 0.2242], ["Si", 0.6667, 0.3333, 0.2242], ["Si", 0.8333, 0.6667, 0.2242], ["Si", 0.8333, 0.1667, 0.2242], ["C", 0.1667, 0.6667, 0.2383], ["C", 0.3333, 0.0, 0.2383], ["C", 0.1667, 0.1667, 0.2383], ["C", 0.3333, 0.5, 0.2383], ["C", 0.5, 0.8333, 0.2383], ["C", 0.5, 0.3333, 0.2383], ["C", 0.6667, 0.6667, 0.2383], ["C", 0.8333, 0.0, 0.2383], ["C", 0.6667, 0.1667, 0.2383], ["C", 0.8333, 0.5, 0.2383], ["C", 0.0, 0.8333, 0.2383], ["C", 0.0, 0.3333, 0.2383], ["H", 0.1667, 0.6667, 0.2621], ["H", 0.3333, 0.0, 0.2621], ["H", 0.1667, 0.1667, 0.2621], ["H", 0.3333, 0.5, 0.2621], ["H", 0.5, 0.8333, 0.2621], ["H", 0.5, 0.3333, 0.2621], ["H", 0.6667, 0.6667, 0.2621], ["H", 0.8333, 0.0, 0.2621], ["H", 0.6667, 0.1667, 0.2621], ["H", 0.8333, 0.5, 0.2621], ["H", 0.0, 0.8333, 0.2621], ["H", 0.0, 0.3333, 0.2621], ["O", 0.7769, 0.5823, 0.7957], ["Al", 0.004, 0.6405, 0.6656], ["Al", 0.8242, 0.9329, 0.7333], ["O", 0.345, 0.6904, 0.6471], ["Al", 0.0013, 0.3347, 0.6672], ["Al", 0.0136, 0.63, 0.8767], ["O", 0.5216, 0.7418, 0.9071], ["N", 0.0561, 0.3836, 0.7492], ["O", 0.8759, 0.5389, 0.7417], ["Al", 0.967, 0.3189, 0.9429], ["Al", 0.6843, 0.5464, 0.8786], ["O", 0.132, 0.6531, 0.695], ["O", 0.66, 0.8538, 0.9637], ["O", 0.5087, 0.0477, 0.6477], ["O", 0.1626, 0.7685, 0.857], ["N", 0.8639, 0.8981, 0.9132], ["O", 0.9835, 0.7663, 0.7009], ["Si", 0.5062, 0.0355, 0.7181], ["O", 0.3325, 0.8673, 0.9192], ["Al", 0.125, 0.4243, 0.8904], ["Al", 0.2427, 0.2217, 0.9372], ["O", 0.8105, 0.3213, 0.9249], ["Al", 0.211, 0.0382, 0.8408], ["Al", 0.1483, 0.1789, 0.6629], ["O", 0.6911, 0.4963, 0.9158], ["N", 0.4886, 0.0022, 0.7566], ["N", 0.9989, 0.4856, 0.6475], ["Si", 0.6769, 0.1718, 0.9088], ["Si", 0.4282, 0.6461, 0.8069], ["N", 0.2544, 0.2371, 0.8403], ["Al", 0.8999, 0.3848, 0.7299], ["N", 0.9356, 0.4613, 0.795], ["O", 0.0335, 0.4732, 0.8624], ["N", 0.2407, 0.6135, 0.8058], ["Al", 0.9983, 0.0284, 0.8871], ["N", 0.5894, 0.392, 0.7615], ["Al", 0.8647, 0.5213, 0.939], ["O", 0.2206, 0.6039, 0.9037], ["O", 0.4932, 0.9825, 0.9652], ["O", 0.0177, 0.2712, 0.9096], ["Al", 0.298, 0.9174, 0.7707], ["O", 0.8196, 0.1618, 0.6499], ["Si", 0.7248, 0.6951, 0.7852], ["Si", 0.7734, 0.45, 0.7741], ["Al", 0.0571, 0.4665, 0.8244], ["O", 0.5101, 0.1383, 0.9204], ["O", 0.5057, 0.4962, 0.963], ["Al", 0.7021, 0.8697, 0.8916], ["O", 0.5211, 0.5041, 0.6469], ["O", 0.0881, 0.2556, 0.6929], ["N", 0.5355, 0.1994, 0.7017], ["O", 0.2758, 0.9311, 0.8097], ["O", 0.0055, 0.0874, 0.7419], ["O", 0.1763, 0.9496, 0.749], ["N", 0.8462, 0.6656, 0.6501], ["Al", 0.2893, 0.7864, 0.8282], ["Al", 0.1195, 0.5606, 0.7707], ["O", 0.1586, 0.1149, 0.9064], ["Al", 0.8669, 0.0129, 0.8192], ["O", 0.4078, 0.8138, 0.8596], ["O", 0.505, 0.8333, 0.8015], ["O", 0.767, 0.285, 0.7582], ["O", 0.6513, 0.2317, 0.8769], ["Al", 0.0369, 0.9701, 0.7652], ["Al", 0.943, 0.8066, 0.9367], ["O", 0.0353, 0.9256, 0.8575], ["N", 0.0094, 0.6807, 0.9152], ["O", 0.1633, 0.3102, 0.9608], ["Al", 0.8231, 0.6616, 0.7242], ["Si", 0.3733, 0.4063, 0.8547], ["N", 0.0186, 0.5007, 0.9595], ["Si", 0.6054, 0.9633, 0.7766], ["O", 0.8505, 0.0061, 0.8587], ["Al", 0.5107, 0.849, 0.939], ["O", 0.2942, 0.4356, 0.8835], ["Al", 0.2827, 0.7677, 0.6716], ["N", 0.3094, 0.1669, 0.6515], ["Al", 0.3928, 0.0849, 0.6722], ["Al", 0.5253, 0.3491, 0.7218], ["O", 0.1379, 0.3202, 0.6432], ["Al", 0.8209, 0.9918, 0.9436], ["Al", 0.3169, 0.8865, 0.8812], ["O", 0.6735, 0.5173, 0.7028], ["O", 0.6966, 0.7153, 0.8702], ["Al", 0.3882, 0.6495, 0.8799], ["N", 1.0, 0.0049, 0.6492], ["O", 0.656, 0.8494, 0.6447], ["O", 0.6495, 0.3557, 0.9633], ["O", 0.6731, 0.3466, 0.6487], ["N", 0.0521, 0.0556, 0.8018], ["N", 0.6836, 0.0154, 0.9152], ["N", 0.3408, 0.9216, 0.6991], ["Al", 0.6691, 0.5103, 0.6634], ["O", 0.9693, 0.9707, 0.9639], ["O", 0.2913, 0.349, 0.7871], ["Al", 0.4828, 0.2229, 0.8873], ["O", 0.4263, 0.3213, 0.9185], ["O", 0.0417, 0.2927, 0.8129], ["O", 0.7851, 0.8139, 0.8138], ["O", 0.184, 0.8377, 0.9632], ["O", 0.3443, 0.0571, 0.8683], ["O", 0.6768, 0.9164, 0.7516], ["Al", 0.8574, 0.7793, 0.849], ["Al", 0.1742, 0.685, 0.9375], ["N", 0.3144, 0.1391, 0.9627], ["N", 0.8452, 0.7911, 0.7558], ["Si", 0.5617, 0.413, 0.9415], ["O", 0.197, 0.7338, 0.7541], ["N", 0.4253, 0.5758, 0.8409], ["O", 0.7671, 0.0833, 0.7962], ["N", 0.3562, 0.3566, 0.7324], ["O", 0.5178, 0.3935, 0.8651], ["O", 0.8598, 0.3231, 0.694], ["O", 0.6417, 0.0377, 0.6973], ["Si", 0.1649, 0.2354, 0.8093], ["Al", 0.6883, 0.2135, 0.6742], ["O", 0.1613, 0.8063, 0.6476], ["Al", 0.3626, 0.0126, 0.946], ["Al", 0.1488, 0.2863, 0.7307], ["Al", 0.7288, 0.9643, 0.6739], ["O", 0.3429, 0.6972, 0.9608], ["O", 0.8538, 0.6123, 0.859], ["Si", 0.4443, 0.4251, 0.7663], ["Al", 0.1579, 0.8022, 0.72], ["Al", 0.9072, 0.8433, 0.6714], ["N", 0.5305, 0.6052, 0.7817], ["Al", 0.9032, 0.2765, 0.7818], ["N", 0.7935, 0.8707, 0.6966], ["N", 0.8445, 0.6571, 0.9619], ["O", 0.8602, 0.1576, 0.9645]]}, "definitions": "The barrier for holes is the channel's valence edge less the insulator's, and that for electrons is the insulator's conduction edge less the channel's. By our own rule, the glass's valence edge passes over one filled level for every 20 anions, which in oxides usually puts it 0.2 to 0.7 eV under the highest, and with nitrogen can put it further. Its conduction edge passes over up to as many empty levels that are spread over fewer than ten atoms.", "run_times": ["r²SCAN and HSE06 on the channel's crystal (8 atoms): 8 s on 16 vCPUs (Intel Xeon).", "melt, quench and vibrations of the glass with PET-MAD, 6 runs (127 atoms): 1,505 to 2,962 s each on 4 vCPUs (AMD EPYC, Intel Xeon).", "r²SCAN relaxation of the glass in the DFT code, 6 runs (127 atoms): 155 to 329 s each on 16 vCPUs (Intel Xeon).", "levels of the glass in the DFT code, once with HSE06 and twice with dielectric-dependent PBE0, 6 runs (127 atoms): 204 to 456 s each on 16 vCPUs (Intel Xeon).", "melt and quench of the insulator on the channel with PET-MAD, 10 runs (298 atoms): 850 to 2,720 s each on 16 vCPUs (AMD EPYC, Intel Xeon).", "r²SCAN relaxation of the stack in the DFT code, 10 runs (394 atoms): 168 to 288 s each on 16 vCPUs (Intel Xeon)."]}